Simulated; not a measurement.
{"formula": "Pt3Zn2Ga", "space_group": "Cmmm", "property": "optical response and colour of a metal", "method": {"name": "r²SCAN", "program": "dft", "known_error": "In our tests on 21 metals, its reflectance near 633 nm missed the measured one by 4 percentage points in the median, but by 19 to 28 in copper, TiN and AuAl₂, and in an earlier test by 38 in VN."}, "notes": ["The spectrum is that of independent particles, without local fields or spin–orbit coupling. The free electrons' damping isn't calculated, but taken as 0.1 eV. The transitions between bands are smeared by 0.1 eV, and their lifetimes, which would smooth peaks and dips, are left out.", "A reflectance is a flat surface's at normal incidence, and the colour is that of its mirror reflection in daylight. They and ε are means over polarisations. The film is free-standing and has that mean ε, and the sunlight is AM1.5G. The sphere is far smaller than the wavelength, and a value for a range is a mean over photon energy.", "The lowest plasmon is taken as the first energy at which ε₁ rises through zero with an ε₂ under 2, or under 5 if that zero is sharp. The strongest peak of energy loss can lie far higher. Over 8 eV ε₁ often grazes zero, so the plasmon can be many eV wide, and another zero could have counted. Its energy hasn't been tested against measurement."], "structure": {"cell": {"a": 4.009, "b": 12.049, "c": 7.121}, "sites": [["Pt", "4k", 0, 0, 0.2471], ["Pt", "8n", 0, 0.3325, 0.2576], ["Zn", "2b", 0.5, 0, 0], ["Zn", "2c", 0.5, 0, 0.5], ["Zn", "4i", 0, 0.1684, 0], ["Ga", "4j", 0, 0.1615, 0.5]], "relaxed_in": "r²SCAN", "starting_structure": "a calculated one from the Alexandria database"}, "values": {"unscreened_plasma_energy_of_free_electrons_eV": 7.27, "least_unscreened_plasma_energy_over_polarisations_eV": 6.15, "polarisation_of_plasmon_and_onset": "along c", "lowest_plasmon_eV": 15.98, "interband_onset_eV": null, "reflectance_percent": {"450 nm": 44, "550 nm": 50, "633 nm": 58, "650 nm": 59}, "permittivity_at_633_nm": {"ε1": -4.6, "ε2": 11}, "interband_ε2": {"0.5 eV": 17, "0.75 eV": 11, "1 eV": 13, "1.25 eV": 14, "1.5 eV": 12, "2 eV": 10, "3 eV": 12, "5 eV": 6.2}, "plasmonic_quality_−ε1/ε2_at_633_nm": 0.42, "colour_CIELAB": {"L*": 76, "a*": 4, "b*": 7, "C*": 8}, "sunlight_absorbed_by_an_opaque_piece_percent": 36, "daylight_through_a_10_nm_film_percent": 38, "width_of_hyperbolic_range_eV": 0.0, "absorption_of_a_small_sphere_in_water_um2_per_um3": {"400 to 700 nm": 20, "700 to 1350 nm": 6.0}, "mean_interband_ε2_from_800_to_2500_nm": 13}, "ground_state": {"method": "r²SCAN", "program": "dft", "energy_above_hull_meV_per_atom": 30, "magnetic_order": "none"}, "notes_on_the_results": {"notes": ["The free electrons' plasma energy is 7.27 eV (6.3 along a, 6.2 along b and 9.0 along c). The plasmon is given for light polarised along c, where the crystal conducts best. That polarisation's ε₁ first rises through zero at 4.86 eV, but with an ε₂ of 5.2 that is too damped to count as a plasmon. The lowest zero that is sharp, or has little loss, is the plasmon at 15.98 eV.", "Up to 8 eV, the mean ε₂ of the transitions between bands has local peaks of 14 at 1.2 eV and 7.8 at 6.5 eV. For light polarised along c, the ε₂ of the transitions between bands is already over 1 at 0.3 eV, the lowest energy that is looked at, so no onset is given. A clear window, in which it stays under 1 just above the plasmon, is looked for only where the plasmon lies under 5 eV.", "At 633 nm, by axis, ε is −0.18 + 13i along a, −0.27 + 13i along b and −13 + 6.7i along c. Depending on the polarisation, it reflects 47% along a, 47% along b and 80% along c, a contrast of 33 points.", "The absorption of a small sphere of it in water has no strong, clear peak between 0.5 and 5 eV, but rises to 55 μm² per μm³ by 5 eV. The sphere's plasmon needs ε₁ near −3.5 and a small ε₂.", "From 1.99 eV to 3.74 eV, ε₁ is negative for one polarisation and positive for another, and that is the widest of several such stretches. But to count as hyperbolic it has to be larger in size than ε₂ in both, and no such range is 0.05 eV wide. Within that stretch it comes nearest at 2.72 eV, where ε is 3.6 + 13i along a, 3.6 + 13i along b and −3.0 + 8.1i along c."]}, "run_times": {"this_property": ["r²SCAN single point with independent-particle optics (12 atoms, 384 k-points, 177 bands, k·p interpolation between the k-points): 4.2 min on 4 vCPUs (AMD EPYC)."]}}